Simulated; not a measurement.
{"formula": "SrPt6Au6", "space_group": "Immm", "property": "Mössbauer parameters", "of": {"nucleus": "197Au"}, "method": {"name": "r²SCAN", "program": "dft", "known_error": "Those of linear gold(I) were 11 to 38% too small, and those of square-planar gold(III) up to 1.9 mm/s off, most of all where the measured one is near zero."}, "notes": ["Spin–orbit coupling is left out, which can move the gradients at and beside Pt and Au. In our tests it moved some heavy elements' by next to nothing, and Bi's in Bi₂Se₃ by over half."], "structure": {"cell": {"a": 5.443, "b": 9.277, "c": 9.342}, "sites": [["Sr", "2a", 0, 0, 0], ["Pt", "4h", 0, 0.2605, 0.5], ["Pt", "8k", 0.25, 0.25, 0.25], ["Au", "4g", 0, 0.3323, 0], ["Au", "4i", 0, 0, 0.346], ["Au", "4j", 0.5, 0, 0.1945]], "relaxed_in": "r²SCAN", "starting_structure": "a calculated one from the Alexandria database"}, "values": {"sites": {"Au1": {"isomer_shift_mm_per_s": null, "quadrupole_splitting_mm_per_s": 2.26, "Vzz_1e21_V_per_m2": 21.3, "asymmetry": 0.1, "Vzz_axis": "along b (along its bonds to Au and Sr)"}, "Au2": {"isomer_shift_mm_per_s": null, "quadrupole_splitting_mm_per_s": -1.93, "Vzz_1e21_V_per_m2": -18.1, "asymmetry": 0.13, "Vzz_axis": "along b"}, "Au3": {"isomer_shift_mm_per_s": null, "quadrupole_splitting_mm_per_s": -2.48, "Vzz_1e21_V_per_m2": -23.4, "asymmetry": 0.01, "Vzz_axis": "along b"}}}, "ground_state": {"method": "r²SCAN", "program": "dft", "energy_above_hull_meV_per_atom": 40, "magnetic_order": "none"}, "notes_on_the_results": {"notes": ["The parameters are for atoms at rest. Velocities are for the γ ray of 77.3 keV. The splitting has the sign of eQVzz, for the ground level's tabulated quadrupole moment Q of +547 mb (Stone, IAEA, INDC(NDS)-0833, 2021). A site's number counts its element's sites in the structure's order.", "At Au1 the isomer shift comes out as −0.17 mm/s.", "At Au2 the isomer shift comes out as −0.21 mm/s.", "At Au3 the isomer shift comes out as +1.10 mm/s.", "By Löwdin's projections in the DFT code, Au1's d orbitals hold 9.72 electrons, and dxy + dx²−y² − (dxz + dyz)/2 − dz² is −0.07, with z along the axis of Vzz; Au2's d orbitals hold 9.73 electrons, and dxy + dx²−y² − (dxz + dyz)/2 − dz² is +0.08, with z along the axis of Vzz; Au3's d orbitals hold 9.69 electrons, and dxy + dx²−y² − (dxz + dyz)/2 − dz² is +0.08, with z along the axis of Vzz. These counts move charge from anions to cations, so they compare only between sites with like neighbours, and to about 0.03 electron. A positive imbalance makes Vzz more positive, but uneven p orbitals, which aren't counted, often outweigh it.", "The isomer shift is against a source in Pt, from the density at the nucleus by a straight line that is fitted to the measured shifts of 12 sites. It misses those by nearly a fifth of their range, so the shift isn't given as a value."]}, "run_times": {"this_property": ["r²SCAN single point with electric field gradients (13 atoms, 864 k-points): 3.4 min on 4 vCPUs (Intel Xeon).", "r²SCAN single point with electric field gradients on a coarser k-mesh as a check (13 atoms, 384 k-points): 78 s on 4 vCPUs (Intel Xeon).", "r²SCAN single point (13 atoms, 384 k-points): 20 s on 16 vCPUs (Intel Xeon).", "Together these used 24 vCPU-minutes."]}}